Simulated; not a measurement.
{"formula": "Sn3N4", "space_group": "Fd-3m", "property": "point defect", "of": {"defect": "N on Sn's site", "site": ["Sn", "8a", 0.125, 0.125, 0.125]}, "method": {"name": "r²SCAN supercell at one k-point, searched from several starting structures in PBEsol, corrected for its size, and set against HSE06's band edges", "program": "VASP 6.6.1, with our DFT code for the band edges and the permittivity, and pydefect 0.10.1 for the correction"}, "notes": ["Only the nearest neighbours are listed, so longer bonds may be left out."], "caution": "Some of these results are doubtful; see the notes after them.", "structure": {"origin_choice": 2, "cell": {"a": 9.037}, "sites": [["Sn", "8a", 0.125, 0.125, 0.125], ["Sn", "16d", 0.5, 0.5, 0.5], ["N", "32e", 0.259, 0.259, 0.259]], "relaxed_in": "r²SCAN", "starting_structure": "a calculated one from the Materials Project"}, "values": {"host_band_gap_eV": 1.64, "stable_charges": [1, 0], "further_charges_may_be_stable": true, "transition_levels": [{"charges": "+1/0", "above_valence_band_eV": 1.63, "below_conduction_band_eV": 0.01, "kind": "shallow donor"}], "formation_energy_with_fermi_level_at_valence_band_top_eV": {"+1": 4.27, "0": 5.9, "-1": 8.01}, "formation_energy_with_fermi_level_in_mid_gap_eV": 5.09, "growth_for_these_energies": {"chemical_potentials_from_elements_at_0_K_eV": {"N": 0.0, "Sn": 0.0}, "in_equilibrium_with": ["the phases into which the crystal would decompose, in its place", "elemental Sn"]}}, "ground_state": {"method": "r²SCAN", "program": "our DFT code", "energy_above_hull_meV_per_atom": 89, "magnetic_order": "none"}, "notes_on_the_results": {"notes": ["Charges from +1 to −1 were calculated, in a supercell of 84 atoms whose images lie 11.1 Å apart. There, at one mean-value k-point, away from Γ, VASP relaxed eleven defect structures with PBEsol, and then, with r²SCAN, the best at each charge that the defect held. A relaxation stops, often at its first step in the second functional, once it is predicted to gain under 4 meV more in the first or 8 meV in the second, and that gain is counted. One that runs out of steps may have up to 50 meV left. The size correction (after Kumagai and Oba) uses a static permittivity of 15.4. Of two sites it is on the one that is lowest at a charge of +1, by 0.66 eV in PBEsol. Its other charges were started only there, and on another site its levels may differ.", "Aligned by the mean electrostatic potential, HSE06's valence-band top lies 0.55 eV below r²SCAN's, and its conduction-band bottom 0.13 eV above r²SCAN's, whose gap is 0.96 eV with the supercell's settings. These values leave out spin–orbit coupling, which hardly changes the ground state's gap. Unless it is said below, a deep level stays put while those edges move, so its depth changes by that edge's shift.", "The level (+1/0) is shallow: no deeper state of its electron was found by a search that began in PBEsol, and a hydrogen-like model with a calculated band mass of 0.13 free-electron masses binds it by under 0.01 eV. No negative state was found to be stable in the gap (though the crossing (+1/−1) lies only 0.23 eV inside the conduction band).", "At a charge of +1, it has 2 N at 1.19 Å, where Sn had 4 N at 2.10 Å (of which 2 N are now 2.86 to 2.90 Å away), and lies 0.9 Å off the site.", "At a charge of −1 it or the atoms near it can rearrange, but the best such structure that was found misses being stable by 0.47 eV where it comes nearest: it has 1 N at 1.14 Å, where Sn had 4 N at 2.10 Å (of which 3 N are now 2.49 Å away), and lies 0.5 Å off the site.", "By these energies the crystal can't form from N₂ at 1000 K and 1 bar (−1.03 eV for N), so, of the growths that its competing phases allow, the one that needs the least of that gas is taken, whether or not it is the best. These energies put the crystal 80 meV per atom above its competing phases of other formulas, so it is taken as level with them, which narrows the chemical potentials' range or fixes them.", "A separate search, for the crystal's doping limits, found this defect lower, with a formation energy at the valence-band top of 3.32 eV at a charge of +2, though perhaps on another site. So a stable charge or a level may be missing or wrong here.", "No growth is in equilibrium with so unstable a crystal. Its own atoms' chemical potentials are on average 0.08 eV higher than those that are used, and one element's may be many times that, which would shift the formation energies, but not the levels.", "The remaining notes are on the crystal's structure and ground state.", "At its size, the gap in r²SCAN is typically 20 to 40% too narrow, by our tests, and can be under half the real one."], "on_the_method": {"known_error": "This sort of defect wasn't checked systematically, but donors' levels deeper than 0.1 eV were 0.4 eV from measured ones on average, and anion vacancies' 0.6 eV; formation energies were 0.5 eV off for Schottky and Frenkel pairs, nearly all in halides, and a like calculation of neutral oxygen vacancies was 0.8 eV off."}}, "run_times": {"this_property": ["Our DFT code, HSE06 single point with band energies (14 atoms, 5×5×5 k-mesh, bands at 1 k-point): 50 s on 16 vCPUs (AMD EPYC).", "Our DFT code, r²SCAN single point with band energies (14 atoms, 5×5×5 k-mesh, bands at 4 k-points): 6 s on 4 vCPUs (AMD EPYC).", "Our DFT code, r²SCAN DFPT Γ-point phonons, permittivity and Born charges with their ground state (14 atoms, 5×5×5 k-mesh, 7×7×7 k-mesh for the density and further k-points of its own for the field's response): 85 s on 4 vCPUs (AMD EPYC 9R45).", "pydefect, finite-size charge corrections, 10 runs: 2 to 3 s each on 4 vCPUs, summing to 24 s.", "Its runs, timed or not, include those on the perfect crystal, and any on an element, but not those behind its hull of competing phases."]}}